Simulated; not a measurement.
{"formula": "C15H14F2N2O", "space_group": "P2_12_12", "property": "electric field gradients and quadrupole couplings", "method": {"name": "r²SCAN+rVV10", "program": "dft", "known_error": "In our tests on 74 crystals, 83 quadrupole couplings of various elements lay typically 10% from the measured ones, and within 25% four times in five, though small ones can be far off."}, "notes": ["The gradients are for atoms at rest. Vzz is the tensor's principal value of largest size. A coupling is the size of eQVzz/h, for the isotope's tabulated quadrupole moment Q (Stone, IAEA, INDC(NDS)-0833, 2021). A site's number counts its element's sites in the structure's order.", "Our tests had no ²H, and no ¹⁴N in a molecule. Where water or a CH₃, NH₃ or NH₄ group turns, a measured coupling is an average, and can be far smaller.", "The remaining notes are on the crystal's structure and ground state.", "In a crystal of molecules, the gap in r²SCAN+rVV10 was typically 35 to 45% narrower than by G₀W₀ in our tests."], "caution": "Some of these results are doubtful; see the notes after them.", "values": {"sites": {"C1": {"Vzz_1e21_V_per_m2": 2.53, "asymmetry": 0.17}, "C2": {"Vzz_1e21_V_per_m2": 2.95, "asymmetry": 0.08}, "C3": {"Vzz_1e21_V_per_m2": 2.29, "asymmetry": 0.21}, "C4": {"Vzz_1e21_V_per_m2": -4.46, "asymmetry": 0.85}, "C5": {"Vzz_1e21_V_per_m2": 2.31, "asymmetry": 0.44}, "C6": {"Vzz_1e21_V_per_m2": 2.35, "asymmetry": 0.22}, "C7": {"Vzz_1e21_V_per_m2": 2.9, "asymmetry": 0.1}, "C8": {"Vzz_1e21_V_per_m2": 2.85, "asymmetry": 0.36}, "H1": {"Vzz_1e21_V_per_m2": 3.2, "asymmetry": 0.23, "isotope": "2H", "quadrupole_coupling_size_MHz": 0.221, "highest_NQR_line_MHz": 0.179}, "H2": {"Vzz_1e21_V_per_m2": 2.83, "asymmetry": 0.06, "isotope": "2H", "quadrupole_coupling_size_MHz": 0.196, "highest_NQR_line_MHz": 0.15}, "H3": {"Vzz_1e21_V_per_m2": 2.88, "asymmetry": 0.06, "isotope": "2H", "quadrupole_coupling_size_MHz": 0.199, "highest_NQR_line_MHz": 0.152}, "H4": {"Vzz_1e21_V_per_m2": 2.65, "asymmetry": 0.04, "isotope": "2H", "quadrupole_coupling_size_MHz": 0.183, "highest_NQR_line_MHz": 0.139}, "H5": {"Vzz_1e21_V_per_m2": 2.88, "asymmetry": 0.07, "isotope": "2H", "quadrupole_coupling_size_MHz": 0.199, "highest_NQR_line_MHz": 0.153}, "H6": {"Vzz_1e21_V_per_m2": 2.67, "asymmetry": 0.04, "isotope": "2H", "quadrupole_coupling_size_MHz": 0.185, "highest_NQR_line_MHz": 0.14}, "H7": {"Vzz_1e21_V_per_m2": 2.9, "asymmetry": 0.07, "isotope": "2H", "quadrupole_coupling_size_MHz": 0.201, "highest_NQR_line_MHz": 0.154}, "O": {"Vzz_1e21_V_per_m2": -12.1, "asymmetry": 0.91, "isotope": "17O", "quadrupole_coupling_size_MHz": 7.48, "highest_NQR_line_MHz": 2.01}, "N": {"Vzz_1e21_V_per_m2": -9.37, "asymmetry": 0.27, "Vzz_axis": "at 85° to the line to its nearest atom, an H", "isotope": "14N", "quadrupole_coupling_size_MHz": 4.63, "highest_NQR_line_MHz": 3.78}, "F": {"Vzz_1e21_V_per_m2": 27.4, "asymmetry": 0.16}}}, "structure": {"cell": {"a": 5.936, "b": 23.277, "c": 4.588}, "sites": [["C", "2a", 0, 0, 0.0333], ["C", "4c", 0.0677, 0.5958, 0.6452], ["C", "4c", 0.0711, 0.3018, 0.384], ["C", "4c", 0.1323, 0.6729, 0.3139], ["C", "4c", 0.1383, 0.3798, 0.7234], ["C", "4c", 0.2051, 0.6221, 0.4398], ["C", "4c", 0.2055, 0.3287, 0.5915], ["C", "4c", 0.2108, 0.9093, 0.0607], ["H", "4c", 0.1017, 0.9629, 0.4125], ["H", "4c", 0.121, 0.5557, 0.7439], ["H", "4c", 0.1255, 0.2629, 0.275], ["H", "4c", 0.0782, 0.8794, -0.0067], ["H", "4c", 0.1339, 0.8098, 0.3499], ["H", "4c", 0.1947, 0.4216, 0.1341], ["H", "4c", 0.1362, 0.1032, 0.6247], ["O", "2a", 0, 0, 0.7613], ["N", "4c", 0.1153, 0.9606, 0.1918], ["F", "4c", 0.2653, 0.6982, 0.1117]], "relaxed_in": "r²SCAN+rVV10", "starting_structure": "a measured one from the Crystallography Open Database"}, "ground_state": {"method": "r²SCAN+rVV10", "program": "dft", "energy_above_hull_meV_per_atom": 231, "magnetic_order": "none"}, "notes_on_the_results": {"notes": ["By Löwdin's projections, N's p orbital along the axis of Vzz holds 1.67 electrons, and the two across it 1.22 each on average. These counts move charge from anions to cations, so they compare only between sites with like neighbours, and to about 0.03 electron. In our tests such counts followed large changes of a gradient, but not always those of about 10%.", "Where the asymmetry is near 1, Vzz's sign and axis say little.", "The remaining notes are on the crystal's structure and ground state.", "The crystal's relaxation moved far from the starting structure.", "Its volume ends 7% smaller than in the measured structure from which it began. The calculation leaves out thermal and zero-point expansion."]}, "run_times": {"this_property": ["r²SCAN+rVV10 single point with electric field gradients (68 atoms, 60 k-points): 17 s on 16 vCPUs (AMD EPYC).", "r²SCAN+rVV10 single point (68 atoms, 60 k-points): 31 s on 16 vCPUs (AMD EPYC).", "Together these used 13 vCPU-minutes."]}}